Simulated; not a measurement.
{"material": "amorphous Si₉₅H₅ at 2.243 g/cm³", "nominal_atomic_percent": {"H": 5.0, "Si": 95.0}, "how_its_cells_were_made": "Learned potentials (NEPs) cooled 6 melts of about 104 atoms (starting temperature 2100 to 2300 K) at 4.7 to 300 K/ps, at the stated density. Of several coolings of each, the amorphous one of lowest energy was annealed by the learned potential PET-MAD. The amorphous ones were 2 from NEP89 and 4 from the NEP fitted to PBEsol. VASP, in r²SCAN+rVV10 without spin, then relaxed each glass's atoms at 0 K. Springs hindered gas molecules from forming while it was hot. The density is an input. So fast a quench leaves far more dangling bonds than a real film has, and the composition may really crystallise or unmix.", "cells": 6, "density": {"method": "It's an input.", "g_per_cm3": 2.24}, "pressure": {"method": "The static pressure at that density, in r²SCAN+rVV10 by our DFT code.", "known_error": "It was within 1.5 GPa of VASP's in 19 films. It depends on the quench, and isn't a prediction of a deposited film's stress.", "gpa": -0.3}, "thermal_conductivity": {"method": "Calculated by the harmonic theory of Allen and Feldman, in r²SCAN+rVV10 without spin, by our plane-wave PAW DFT code. That relaxed each cell's atoms again at its volume, to 0.003 eV/Å, and found its force constants by perturbation theory, at 500 eV and the k-point (¼, ¼, ¼). They were interpolated to 4×4×4 wavevectors. The long-ranged forces of the Born charges are left out in every cell, where the filled and empty levels at that k-point, which may be a defect's, lie within 0.5 eV, and the levels there are smeared by 0.05 eV. A mode's diffusivity sums its couplings to the others by the heat flux, and we gave that sum's delta function a Gaussian's standard deviation of 1.1 meV, which is four spacings of the lower half of the modes. The modes have Bose–Einstein statistics, and the structure is frozen at every temperature. Anharmonicity, the long free paths of sound waves, any electrons' heat and a film's interfaces are left out.", "known_error": "It failed its check, and can read far too low. For 17 films of silicon nitride, silicon and carbon at room temperature, it gave a median 0.7 of the measured value, and 0.4 to 1.0 for eight in ten. It told them apart no better than one constant does. Hydrogenated silicon came out at a third of the measured value, and a bulk diamond-like carbon at under a tenth. Three carbon films read 0.8 to 1.5 at room temperature, and 0.4 to 0.9 at 100 K.", "numerical_tests": "In tests on ten networks' cells, more k-points moved the value at 300 K by 1% or less, and the Born charges' forces by up to 3%. Twice the atoms raised silicon's by 11%. VASP's force constants, with our own sum, agreed within about 1% in one cell.", "cautions": ["Some of these results are doubtful; see the notes after them."], "at_300_k_w_per_m_k": 0.747, "its_standard_error_over_the_cells": 0.02, "by_cell_at_300_k_w_per_m_k": {"1": 0.741, "2": 0.675, "3": 0.839, "4": 0.78, "5": 0.698, "6": 0.751}, "thermal_diffusivity_at_300_k_mm2_per_s": 0.45, "by_temperature_w_per_m_k": {"100 K": 0.456, "150 K": 0.595, "200 K": 0.673, "250 K": 0.719, "300 K": 0.747, "400 K": 0.778, "500 K": 0.794, "600 K": 0.802}, "notes_on_the_results": {"cautions": ["In cells 1 and 6, some interpolated modes away from Γ are imaginary, and are left out.", "In cells 1, 2, 3, 4 and 6, halving or doubling the Gaussian changes the value at 300 K by 11 to 14%.", "In every cell, halving or doubling the Gaussian changes the value at 100 K by 14 to 20%."]}}, "minimum_thermal_conductivity": {"method": "Cahill and Pohl's formula, for comparison, with the speeds of sound from Voigt's averages of VASP's r²SCAN+rVV10 elastic constants. For those a learned potential proposed how the ions follow a strain.", "known_error": "For 17 films, the value at 300 K was a median 0.75 of the measured one, and 0.55 to 1.5 for eight in ten. It told them apart no better than one constant does.", "longitudinal_and_transverse_speeds_km_per_s": [7.59, 4.44], "at_300_k_w_per_m_k": 1.0, "at_high_temperature_w_per_m_k": 1.3}, "thermodynamics": {"method": "Our harmonic sums over the same r²SCAN+rVV10 modes of our DFT code, at constant volume.", "known_error": "They weren't checked against measurements. They leave out anharmonicity, expansion, the glass transition and the configurational entropy.", "heat_capacity_j_per_g_k": {"100 K": 0.302, "150 K": 0.471, "200 K": 0.596, "250 K": 0.682, "300 K": 0.74, "400 K": 0.809, "500 K": 0.846, "600 K": 0.869}, "vibrational_entropy_at_300_k_j_per_k_and_mole_of_atoms": 20.2, "zero_point_energy_mev_per_atom": 64.9}, "vibrations": {"method": "Our sums over the same harmonic r²SCAN+rVV10 modes and Allen–Feldman diffusivities of our DFT code, with the cells pooled. A participation ratio is 1 where all atoms share a mode's energy equally.", "known_error": "They weren't checked against measurements. In four cells of various glasses, VASP's wavenumbers agreed within about 5 cm⁻¹ (root mean square). So small a cell describes the lowest band poorly, and overstates a localised mode's participation ratio.", "columns": ["per cent of the modes", "their mean diffusivity in mm²/s", "per cent of the conductivity at 300 K", "their mean participation ratio at Γ"], "by_wavenumber_per_cm": {"0 to 100": [4.5, 1.541, 19.4, 0.46], "100 to 200": [28.4, 0.574, 43.8, 0.56], "200 to 300": [10.8, 0.702, 18.9, 0.44], "300 to 400": [17.2, 0.31, 12.0, 0.43], "400 to 500": [27.2, 0.107, 5.7, 0.34], "500 to 600": [7.8, 0.026, 0.3, 0.1], "600 to 700": [2.1, 0.009, 0.0, 0.02], "700 to 800": [0.2, 0.0, 0.0, 0.01], "800 to 900": [0.1, 0.0, 0.0, 0.02], "1300 to 1400": [0.1, 0.0, 0.0, 0.01], "1900 to 2000": [0.2, 0.0, 0.0, 0.01], "2000 to 2100": [1.0, 0.0, 0.0, 0.01], "2100 to 2200": [0.5, 0.0, 0.0, 0.01]}}, "run_times": ["r²SCAN+rVV10 relaxation, perturbation theory and Allen–Feldman sums in our DFT code, 6 runs (101 to 106 atoms): 1,457 to 1,866 s each on 16 vCPUs (AMD EPYC, Intel Xeon)."]}